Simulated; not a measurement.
{"formula": "CaBi", "space_group": "P6_3/mmc", "property": "relaxed structure and formation energy", "method": {"name": "r²SCAN+rVV10", "program": "our DFT code", "known_error": "On compounds with a large volume per atom in our tests, it missed measured formation enthalpies by 0.06 eV per atom and volumes by 1.7% on average. Its competing phases and elements may have used one too. Put on one zero, their energies agreed within 0.13 meV per atom in nine of ten, but about one magnetic run in fifty ended in another state."}, "notes": ["A learned potential took the relaxation's first steps, and DFT finished it. No distortion of lower symmetry was looked for, except any that an order of spins or orbitals brings, so the crystal may be unstable against one.", "The hull is built from a list of measured and predicted phases of these elements, in the same method. Most of those were relaxed by a learned potential and then loosely by DFT, which in a few left the potential's cell as it was.", "Without spin–orbit coupling, which lowers free atoms of Tl, Pb, Bi and Po, the cohesive energy is too high.", "The states at the Fermi level are averaged over about 0.1 eV.", "The formation energy is relative to fcc Ca and rhombohedral Bi.", "Our list of phases has no other structure of this formula, so none was compared."], "structure": {"cell": {"a": 4.895, "c": 6.596}, "sites": [["Ca", "2c", "1/3", "2/3", 0.25], ["Bi", "2a", 0, 0, 0]], "relaxed_in": "r²SCAN+rVV10", "before_relaxation": {"source": "a calculated one, made by putting other elements into a structure from the Materials Project or the Crystallography Open Database and relaxing it with the learned potential PET-OMat", "space_group": "P6_3/mmc", "cell": {"a": 4.902, "c": 6.829}, "sites": [["Ca", "2c", "1/3", "2/3", 0.25], ["Bi", "2a", 0, 0, 0]]}}, "values": {"formation_energy_eV_per_atom": -0.936, "energy_above_hull_meV_per_atom": 1, "cohesive_energy_eV_per_atom": 3.32, "band_gap_eV": 0.0, "states_at_fermi_level_per_eV_per_atom": 0.25, "unenhanced_sommerfeld_coefficient_mJ_per_K2_per_mol_of_atoms": 0.6, "density_g_per_cm3": 6.04, "volume_Å3_per_atom": 34.21, "magnetic_order": "none", "formation_energy_with_spin_orbit_eV_per_atom": -0.926, "band_gap_with_spin_orbit_eV": 0.0, "states_at_fermi_level_with_spin_orbit_per_eV_per_atom": null, "dimensions_of_bonding": 3, "is_polar": false, "nearest_neighbours_Å": {"Ca–Bi": 3.27}, "neighbours": {"Ca": "6 Bi at 3.27 Å", "Bi": "6 Ca at 3.27 Å and 2 Bi at 3.30 Å"}, "lowest_mixture_of_other_formulas": [{"formula": "Ca11Bi10", "space_group": "I4/mmm", "share_of_atoms": 0.875, "formation_energy_eV_per_atom": -0.98, "structure_is_from": "the Materials Project"}, {"formula": "CaBi2", "space_group": "Cmcm", "share_of_atoms": 0.125, "formation_energy_eV_per_atom": -0.641, "structure_is_from": "the Materials Project"}], "energy_above_that_mixture_meV_per_atom": 1}, "notes_on_the_results": {"notes": ["The values with spin–orbit coupling rest on a further run, with no atom moved. All the others leave it out. In our tests on six compounds, our DFT code and VASP differed by 0.01 eV per atom on average in the coupling's effect on the formation energy. Its states at the Fermi level have no value with spin–orbit coupling, since the further runs, on their own k-points, don't agree well enough with the ground state.", "The relaxed crystal is itself among the listed phases, one built by analogy with a form of CaAs.", "No moments survive from a start with parallel spins.", "Its electrons could fill whole bands, but these overlap the next by at least 1.22 eV."]}, "run_times": {"relaxation_and_ground_state": ["Our DFT code, r²SCAN+rVV10 single point, 3 runs (4 atoms): from 8 s (294 k-points, light settings) to 10 s (294 k-points, spin-polarised, light settings) on 4 vCPUs (AMD EPYC), summing to 28 s.", "Our DFT code, r²SCAN+rVV10 relaxation (4 atoms, 384 k-points, 5 steps): 15 s on 4 vCPUs (AMD EPYC).", "Our DFT code, r²SCAN+rVV10 relaxation (4 atoms, 1,960 k-points, 5 steps): 14 s on 16 vCPUs (AMD EPYC).", "Our DFT code, r²SCAN+rVV10 single point with band energies (4 atoms, 384 k-points, bands at 152 k-points): 12 s on 4 vCPUs (AMD EPYC).", "Our DFT code, r²SCAN+rVV10 single point with density of states (4 atoms, 1,296 k-points): 10 s on 4 vCPUs (AMD EPYC).", "Our DFT code, r²SCAN+rVV10+SOC single point with density of states (4 atoms, 1,296 k-points): 12 s on 16 vCPUs (AMD EPYC).", "Together these used 11 vCPU-minutes."]}}